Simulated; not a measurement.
{"formula": "Zr2CuGe", "space_group": "P2_1/m", "property": "orbital make-up of the electronic states", "method": {"name": "r²SCAN, with Löwdin's projections of the states", "program": "our DFT code", "known_error": "In our tests on 61 crystals, our DFT code and VASP agreed within 0.05 eV on a centre and 1 point on a share nine times in ten, but another choice of orbitals often changes a share by 10 to 60% of itself, and typically moves a centre by 0.1 eV, or by 0.3 for an early metal's d and 0.7 for a metal's p."}, "notes": ["Our DFT code projects the states on free atoms' orbitals, made orthogonal by Löwdin's method, and our own script averages over energy, so counts and shares are approximate.", "A shell's centre is the mean energy of the middle 80% of its filled states, over all its element's atoms, and its marks are the means around their 10% and 90% points. Its count includes its share of the bonds, so a formally empty shell has one too.", "Energies are from the Fermi level, and states are counted down to −12 eV, or −17 for Zr 4d, Ge 4s and Ge 4p. A shell may have gaps between its marks, so its centre is a mean and needn't be a level. Weight in a distant band can pull a mark far out, and the centre too.", "Densities of states are of both spins, and are converged to about 5%, except beside narrow peaks and in dips. Those at the Fermi level are averaged over about 0.1 eV, so beside a steep edge they take in its tail.", "The rest of the states lies in shells that aren't named, such as most elements' outer s, or in no orbital, as between the atoms. Most metals' empty p shells aren't projected on, so their neighbours' counts and shares take in part of that weight."], "caution": "The crystal's structure or ground state is in some doubt; see the notes after the results.", "values": {"filled_shells": {"Zr 4d": {"electrons_per_atom": 3.1, "centre_eV": -1.69, "lower_mark_eV": -5.0, "upper_mark_eV": -0.2}, "Cu 3d": {"electrons_per_atom": 9.6, "centre_eV": -3.55, "lower_mark_eV": -4.1, "upper_mark_eV": -2.6}, "Ge 4s": {"electrons_per_atom": 1.4, "centre_eV": -8.95, "lower_mark_eV": -9.8, "upper_mark_eV": -4.7}, "Ge 4p": {"electrons_per_atom": 3.3, "centre_eV": -2.81, "lower_mark_eV": -5.0, "upper_mark_eV": -0.9}}, "states_at_the_fermi_level_per_eV_per_atom": 0.75, "mean_states_per_eV_per_atom_in_ranges_from_the_fermi_level": {"−1.5 to 0 eV": 0.84, "−0.3 to 0 eV": 0.89, "0 to 0.3 eV": 0.74, "0 to 1.5 eV": 0.51}, "shares_at_the_fermi_level_percent": {"Zr 4d": 78, "Cu 3d": 6, "Ge 4p": 6, "the rest": 10}, "states_at_the_fermi_level_per_eV_per_atom_of_its_element": {"Zr 4d": 1.16, "Cu 3d": 0.19, "Ge 4s": 0.012, "Ge 4p": 0.17}}, "structure": {"cell": {"a": 5.42, "b": 3.792, "c": 7.605, "beta": 110.37}, "sites": [["Zr", "2e", 0.2091, 0.25, 0.4213], ["Zr", "2e", 0.2074, 0.25, 0.9331], ["Cu", "2e", 0.6486, 0.25, 0.7888], ["Ge", "2e", 0.6544, 0.25, 0.2899]], "relaxed_in": "r²SCAN", "starting_structure": "a calculated one from the Alexandria database"}, "ground_state": {"method": "r²SCAN", "program": "our DFT code", "energy_above_hull_meV_per_atom": 60, "magnetic_order": "ferromagnetic", "kind_of_order_is_decided_in_this_method": false}, "notes_on_the_results": {"notes": ["Within 1.5 eV of the Fermi level the density of states, per eV and atom and averaged over about 0.1 eV, is highest (1.15) at −0.35 eV. It stays above half of that from −0.83 to +0.53 eV. Within 1.5 eV of the Fermi level it is lowest (0.26) at +1.40 eV.", "The remaining notes are on the crystal's structure and ground state.", "The magnetic order is undecided, since the lowest states are too close to rank with confidence. DFT often gives a metal weak moments that the real one lacks, so this one's may not be real."]}, "run_times": {"this_property": ["Our DFT code, r²SCAN single point with density of states (8 atoms, 315 k-points, 1,989-point k-mesh for the density of states, spin-polarised): 72 s on 16 vCPUs (AMD EPYC)."]}}